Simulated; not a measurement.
{"formula": "PdS2", "space_group": "C2/m", "property": "spin–orbit splittings at the band edges", "method": {"name": "r²SCAN with spin–orbit coupling", "program": "our DFT code", "known_error": "In our tests on 11 semiconductors with no atom heavier than tellurium, r²SCAN's split-off energies were typically 5% under the measured ones (in Carrier and Wei, arXiv:cond-mat/0403409), while its gaps are usually too narrow, and its spin splittings have had only one test against measurement (Sakano et al., arXiv:1205.3005)."}, "notes": ["The bands, and so the gap, were made self-consistent with spin–orbit coupling, with no atom moved.", "The crystal has an inversion, which with time reversal keeps every level twofold, so no band's spins are split.", "Coordinates of k are in the reciprocal axes of the conventional cell."], "caution": "The crystal's structure or ground state is in some doubt; see the notes after the results.", "values": {"r²SCAN_gap_without_the_coupling_eV": 0.16, "r²SCAN_gap_with_the_coupling_eV": 0.17, "valence_top_at": "near k = (0.5, 0, −0.33)", "conduction_bottom_at": "near k = (1, 0.37, 0)", "valence_spin_splitting_meV": 0, "valence_spin_splitting_coefficient_α_eV_Å": 0, "conduction_spin_splitting_meV": 0, "conduction_spin_splitting_coefficient_α_eV_Å": 0}, "measured": ["Measured on PdS2 (Pbca): band gap 0.7 eV."], "structure": {"cell": {"a": 22.375, "b": 3.468, "c": 4.369, "beta": 92.12}, "sites": [["Pd", "2a", 0, 0, 0], ["Pd", "4i", 0.3317, 0, 0.4786], ["S", "4i", 0.1375, 0, 0.8437], ["S", "4i", 0.2013, 0, 0.2077], ["S", "4i", 0.4685, 0, 0.6698]], "relaxed_in": "r²SCAN+rVV10", "starting_structure": "a calculated one from the Alexandria database"}, "ground_state": {"method": "r²SCAN+rVV10", "program": "our DFT code", "energy_above_hull_meV_per_atom": 57, "magnetic_order": "none"}, "repeats": [{"of": "a study of the band edges with spin–orbit coupling", "report": ["VASP calculated the crystal again in r²SCAN with spin–orbit coupling, self-consistently and with no atom moved. VASP's levels were taken at the k-points of our DFT code's edges. The bands without the coupling are our DFT code's.", "Band gap with the coupling: 0.17 eV, indirect, from a point near k = (0.5, 0, −0.33) to a point near k = (1, 0.37, 0). Here k is in the reciprocal axes of the conventional cell.", "Without the coupling, neither edge is a threefold level that lies clear of the other bands, so no split-off energy is given.", "The crystal has an inversion, which with time reversal keeps every level twofold, so no band's spins are split."]}], "notes_on_the_results": {"notes": ["Without the coupling, neither edge is a threefold level that lies clear of the other bands, so no split-off energy is given.", "The remaining notes are on the crystal's structure and ground state.", "The crystal lies 57 meV per atom above another structure of this formula, a measured one (COD 2310589) in space group Pbca.", "In r²SCAN+rVV10, a gap as narrow as this crystal's is often half the real one, or less."]}, "run_times": {"this_property": ["Our DFT code, r²SCAN single point, 2 runs (9 atoms): 8 s (64 k-points) and 15 s (256 k-points) on 4 vCPUs (AMD EPYC).", "Our DFT code, r²SCAN single point with band energies (9 atoms, 144 k-points, bands at 216 k-points): 12 s on 16 vCPUs (AMD EPYC).", "Our DFT code, r²SCAN single point with band energies, 2 runs (9 atoms, 144 k-points): 12 s (bands at 15 k-points) and 13 s (bands at 59 k-points) on 4 vCPUs (AMD EPYC).", "Our DFT code, r²SCAN+SOC single point with band energies (9 atoms, 100 k-points, with a search for the band edges over many further k-points): 14 s on 16 vCPUs (AMD EPYC).", "Together these used 10 vCPU-minutes."]}}